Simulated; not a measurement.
{"formula": "SrCa2GeN", "space_group": "P4/mmm", "property": "electric field gradients and quadrupole couplings", "method": {"name": "r²SCAN", "program": "dft", "known_error": "In our tests on 74 crystals, none a known magnet or with a U, 83 quadrupole couplings lay typically 10% from the measured ones, but small ones can be far off, and in four salts with nearly degenerate d orbitals Fe's Mössbauer splittings were mostly 1.6 to 3 times too large."}, "notes": ["The gradients are for atoms at rest. Vzz is the tensor's principal value of largest size. A coupling is the size of eQVzz/h, for the isotope's tabulated quadrupole moment Q (Stone, IAEA, INDC(NDS)-0833, 2021).", "The gradients are those of the magnetic state, whose order, uneven filling of the orbitals or slight distortion can give a site a gradient or an asymmetry that the structure's symmetry forbids. Where it makes a site's atoms differ, the largest is given. An NQR line leaves out the hyperfine field of that order, which would split it."], "caution": "Some of these results are doubtful; see the notes after them.", "values": {"sites": {"Sr": {"Vzz_1e21_V_per_m2": -15.1, "asymmetry": 0.0, "isotope": "87Sr", "quadrupole_coupling_size_MHz": 111, "highest_NQR_line_MHz": 18.6}, "Ca": {"Vzz_1e21_V_per_m2": -10.1, "asymmetry": 0.04, "isotope": "43Ca", "quadrupole_coupling_size_MHz": 9.98, "highest_NQR_line_MHz": 2.14}, "Ge": {"Vzz_1e21_V_per_m2": -3.96, "asymmetry": 0.0, "isotope": "73Ge", "quadrupole_coupling_size_MHz": 18.8, "highest_NQR_line_MHz": 3.13}, "N": {"Vzz_1e21_V_per_m2": 0.37, "asymmetry": 0.0, "Vzz_axis": "along c (towards a neighbouring Sr)", "isotope": "14N", "quadrupole_coupling_size_MHz": 0.185, "highest_NQR_line_MHz": 0.139}}}, "structure": {"cell": {"a": 4.799, "c": 5.174}, "sites": [["Sr", "1a", 0, 0, 0], ["Ca", "2e", 0, 0.5, 0.5], ["Ge", "1c", 0.5, 0.5, 0], ["N", "1b", 0, 0, 0.5]], "relaxed_in": "r²SCAN", "starting_structure": "a calculated one from the Alexandria database"}, "ground_state": {"method": "r²SCAN", "program": "dft", "energy_above_hull_meV_per_atom": 56, "magnetic_order": "antiferromagnetic", "kind_of_order_is_decided_in_this_method": false}, "notes_on_the_results": {"notes": ["By Löwdin's projections, N's p orbital along the axis of Vzz holds 1.43 electrons, and the two across it 1.44 each on average. These counts move charge from anions to cations, so they compare only between sites with like neighbours, and to about 0.03 electron. In our tests an imbalance of under 0.2 electron followed the gradient poorly.", "At Sr, Ca and Ge, a coarser mesh of k-points may change the gradient by up to a quarter, or by 0.04 × 10²¹ V/m² where it is small.", "The remaining notes are on the crystal's structure and ground state.", "The magnetic order is undecided, since the lowest states are too close to rank with confidence. DFT often gives a metal weak moments that the real one lacks, so this one's may not be real."]}, "run_times": {"this_property": ["r²SCAN single point with electric field gradients, 2 runs (10 atoms, spin-polarised): 24 s (768 k-points) and 32 s (1,620 k-points) on 16 vCPUs (AMD EPYC).", "r²SCAN single point (10 atoms, 384 k-points, spin-polarised): 15 s on 16 vCPUs (AMD EPYC).", "Together these used 19 vCPU-minutes."]}}